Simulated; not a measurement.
{"formula": "RbTl2IF2", "space_group": "P2_1/m", "property": "band gap", "method": {"name": "HSE06, without phonons or spin–orbit coupling, but for the values that name the coupling", "program": "dft", "known_error": "In our tests on ten halides of Tl or Pb, HSE06 without spin–orbit coupling missed the measured gap by 0.3 eV on average, either way."}, "notes": ["HSE06's band edges were sought on its k-mesh, at points where the ground state's bands lie at or near their edges, and where its own levels pointed to a narrower gap. So a place that symmetry doesn't fix is usually taken from those bands, and is only rough.", "The change that spin–orbit coupling makes to the gap is from HSE06 made self-consistent with it.", "In our tests on five halides of Tl or Pb, HSE06's gap with the coupling was 0.4 to 1.0 eV narrower than the measured one.", "Coordinates of k are in the reciprocal axes of the conventional cell."], "values": {"band_gap_eV": 3.58, "gap_type": "indirect", "valence_top_at": "zone-boundary point k = (0.5, 0, −0.5)", "conduction_bottom_at": "near k = (0, 0.21, 0.39)", "least_direct_gap_eV": 3.77, "least_direct_gap_at": "zone-boundary point k = (0.5, 0, −0.5)", "band_gap_with_spin_orbit_eV": 3.33, "least_direct_gap_with_spin_orbit_eV": 3.43}, "structure": {"cell": {"a": 7.343, "b": 6.405, "c": 7.427, "beta": 103.61}, "sites": [["Rb", "2e", 0.1499, 0.25, 0.4571], ["Tl", "2e", 0.0925, 0.25, 0.9623], ["Tl", "2e", 0.5972, 0.25, 0.1791], ["I", "2e", 0.6574, 0.25, 0.7011], ["F", "4f", 0.1437, 0.5099, 0.7453]], "relaxed_in": "r²SCAN+rVV10", "starting_structure": "a calculated one from the Alexandria database"}, "ground_state": {"method": "r²SCAN+rVV10", "program": "dft", "energy_above_hull_meV_per_atom": 4, "band_gap_eV": 3.19, "band_gap_with_spin_orbit_eV": 2.93, "magnetic_order": "none"}, "run_times": {"this_property": ["HSE06 single point with band energies, 2 runs (12 atoms, 18 k-points): 14 s (bands at 6 k-points) and 37 s (bands at 3 k-points) on 16 vCPUs (Intel Xeon).", "HSE06+SOC single point with band energies (12 atoms, 18 k-points, bands at 3 k-points): 85 s on 32 vCPUs (Intel Xeon).", "Together these used 59 vCPU-minutes."]}}